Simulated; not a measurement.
{"formula": "RbTl2ScF6", "space_group": "P2_1/c", "property": "band gap", "method": {"name": "HSE06, without phonons or spin–orbit coupling, but for the values that name the coupling", "program": "dft", "known_error": "In our tests on ten halides of Tl or Pb, HSE06 without spin–orbit coupling missed the measured gap by 0.3 eV on average, either way."}, "notes": ["The change that spin–orbit coupling makes to the gap is from HSE06 made self-consistent with it.", "In our tests on five halides of Tl or Pb, HSE06's gap with the coupling was 0.4 to 1.0 eV narrower than the measured one."], "structure": {"cell": {"a": 6.091, "b": 6.909, "c": 11.035, "beta": 123.63}, "sites": [["Rb", "2a", 0, 0, 0], ["Tl", "4e", 0.2229, 0.0411, 0.7335], ["Sc", "2d", 0.5, 0, 0.5], ["F", "4e", 0.2058, 0.152, 0.4909], ["F", "4e", 0.2546, 0.7307, 0.9272], ["F", "4e", 0.3637, 0.0742, 0.2922]], "relaxed_in": "r²SCAN", "starting_structure": "a calculated one from the Alexandria database"}, "values": {"band_gap_eV": 5.74, "gap_type": "direct", "valence_top_at": "Γ", "conduction_bottom_at": "Γ", "least_direct_gap_eV": 5.74, "band_gap_with_spin_orbit_eV": 5.54, "least_direct_gap_with_spin_orbit_eV": 5.54}, "ground_state": {"method": "r²SCAN", "program": "dft", "energy_above_hull_meV_per_atom": 12, "band_gap_eV": 5.03, "band_gap_with_spin_orbit_eV": 4.81, "magnetic_order": "none"}, "run_times": {"this_property": ["HSE06 single point with band energies (20 atoms, 18 k-points, bands at 8 k-points): 15 s on 16 vCPUs (AMD EPYC).", "HSE06 single point (20 atoms, 12 k-points): 7 s on 16 vCPUs (AMD EPYC).", "HSE06+SOC single point (20 atoms, 12 k-points): 65 s on 16 vCPUs (Intel Xeon).", "Together these used 23 vCPU-minutes."]}}